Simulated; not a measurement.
{"formula": "Co2AuZn3", "space_group": "Cmmm", "property": "orbital make-up of the electronic states", "method": {"name": "r²SCAN, with Löwdin's projections of the states", "program": "our DFT code", "known_error": "In our tests on 61 crystals, our DFT code and VASP agreed within 0.05 eV on a centre and 1 point on a share nine times in ten, but another choice of orbitals often changes a share by 10 to 60% of itself, and typically moves a centre by 0.1 eV, or by 0.3 for an early metal's d and 0.7 for a metal's p."}, "notes": ["Our DFT code projects the states on free atoms' orbitals, made orthogonal by Löwdin's method, and our own script averages over energy, so counts and shares are approximate.", "A shell's centre is the mean energy of the middle 80% of its filled states, over all its element's atoms, and its marks are the means around their 10% and 90% points. Its count includes its share of the bonds, so a formally empty shell has one too.", "In our tests against measurement (in arXiv:1505.05245 and arXiv:2007.11150), r²SCAN put the d states of Zn and Cd 1.6 to 3.2 eV too high.", "Energies are from the Fermi level, and states are counted down to −12 eV, or −17 for Zn 3d. A shell may have gaps between its marks, so its centre is a mean and needn't be a level. Weight in a distant band can pull a mark far out, and the centre too.", "Densities of states are of both spins, and are converged to about 5%, except beside narrow peaks and in dips. Those at the Fermi level are averaged over about 0.1 eV, so beside a steep edge they take in its tail.", "These states are calculated without spin–orbit coupling, which would split Au 5d.", "The remaining notes are on the crystal's structure and ground state.", "r²SCAN puts the magnetic metals Cr, Fe and Co too low in energy beside many of their compounds, so one that has been made can seem unstable, most of all where that element is among its competing phases.", "r²SCAN can give a metal moments that are too large, or that the real one lacks, and can choose the wrong order."], "caution": "Some of these results are doubtful; see the notes after them.", "structure": {"cell": {"a": 3.839, "b": 11.66, "c": 3.586}, "sites": [["Co", "4i", 0, 0.3311, 0], ["Au", "2a", 0, 0, 0], ["Zn", "2c", 0.5, 0, 0.5], ["Zn", "4j", 0, 0.1753, 0.5]], "relaxed_in": "r²SCAN", "starting_structure": "a guess, made by putting other elements into a known structure and scaling its cell"}, "values": {"filled_shells": {"Co 3d": {"electrons_per_atom": 7.9, "centre_eV": -2.26, "lower_mark_eV": -4.1, "upper_mark_eV": -0.8}, "Au 5d": {"electrons_per_atom": 9.7, "centre_eV": -5.49, "lower_mark_eV": -7.6, "upper_mark_eV": -3.6}, "Zn 3d": {"electrons_per_atom": 10.0, "centre_eV": -7.67, "lower_mark_eV": -8.2, "upper_mark_eV": -6.8}}, "states_at_the_fermi_level_per_eV_per_atom": 0.23, "mean_states_per_eV_per_atom_in_ranges_from_the_fermi_level": {"−1.5 to 0 eV": 0.64, "−0.3 to 0 eV": 0.34, "0 to 0.3 eV": 0.21, "0 to 1.5 eV": 0.49}, "shares_at_the_fermi_level_percent": {"Co 3d": 41, "Au 5d": 4, "Zn 3d": 1, "the rest": 54}, "states_at_the_fermi_level_per_eV_per_atom_of_its_element": {"Co 3d": 0.28, "Au 5d": 0.053, "Zn 3d": 0.005}}, "ground_state": {"method": "r²SCAN", "program": "our DFT code", "energy_above_hull_meV_per_atom": 77, "magnetic_order": "ferromagnetic"}, "notes_on_the_results": {"notes": ["Within 1.5 eV of the Fermi level the density of states, per eV and atom and averaged over about 0.1 eV, is highest (1.06) at −0.80 eV. Within 1.5 eV of the Fermi level it is lowest (0.21) at +0.15 eV.", "The rest of the states lies in shells that aren't named, such as most elements' outer s, or in no orbital, as between the atoms. At the Fermi level it is so large that the named shells are a poor description. Most metals' empty p shells aren't projected on, so their neighbours' counts and shares take in part of that weight.", "The remaining notes are on the crystal's structure and ground state.", "The crystal's relaxation moved far from the starting structure."]}, "run_times": {"this_property": ["Our DFT code, r²SCAN single point with density of states (6 atoms, 10×10×10 k-mesh, 18×18×18 k-mesh for the density of states, spin-polarised): 53 s on 16 vCPUs (AMD EPYC)."]}}